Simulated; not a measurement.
{"material": "amorphous SiO₂/largely crystalline HfO₂ with an oxide layer of 75% Tl and 25% Lu", "family": "dipole layers between amorphous silica and largely crystalline hafnia", "design": {"dopant": "Tl", "codopant": "Lu", "share": 25}, "added_cations_1e14_per_cm2": {"Lu": 1.81, "Tl": 5.44}, "method": "Learned potentials made this structure. NEP89 quenched the two films, and PET-MAD relaxed them, and then, with every mass set to 25 u, melted the middle of the stack at 5000 K, held it at 3200 K for 4.5 ps, cooled it to 1400 K in 9 ps and then to 100 K, and relaxed it. r²SCAN at 500 eV (PAW, Γ point, dipole correction) then relaxed it for up to 12 steps, towards 0.12 eV/Å. Atoms tagged 0 stayed where the potentials put them, and those tagged 2 moved as one body. The undoped stacks' and crystalline oxides' values were calculated beforehand in the DFT code, with the same PAW files. A threshold shift is the vacuum step of a blank, which is the same stack with a layer of HfO₂, less this stack's.", "check_against_measurements": "This method missed its check: for six elements, differences between mean shifts were 0.32 V off, where 0.25 was allowed and predicting no change gives 0.44. That supports a large change's direction, and not its size. The other quantities are unchecked. No measured shift was compared for Lu. No measured shift was compared for Tl.", "limits": "There is no silicon channel, gate metal or fixed charge, and the layer was put at the interface by hand. The potentials have no explicit long-range electrostatics. PET-MAD's energies favour large dipoles more than r²SCAN's do, so it probably exaggerates differences between layers. The slab's free faces can set its gap. The melt's height is fixed by an assumed volume for each oxide, which the added thickness mostly repeats.", "note": "This is one small glass. Its step scatters from glass to glass by 0.6 to 1.2 V, depending on the layer, so only the mean of many is a prediction. A state's shares are as the DFT code divides it among the atoms, and another division would give other shares.", "zero_of_the_shifts": "The blank only adds HfO₂ to HfO₂, which should shift nothing, yet its vacuum step lies 0.26 ± 0.05 V from that of the stack with no layer, for an unknown cause. So the zero of these shifts is unsure by about that much, and those from the blank were mostly more negative than the measured ones.", "threshold_shift_of_all_cells_V": {"mean": -0.872, "standard_error": 0.071, "cells": 125, "mean_from_the_stack_with_no_layer": -0.607}, "r2SCAN": {"vacuum_step_hafnia_less_silica_eV": -0.987, "slab_gap_eV": 3.394, "highest_filled_state_shares": {"O": 0.6, "Si": 0.02, "Hf": 0.01, "Tl": 0.34, "Lu": 0.03}, "lowest_empty_state_shares": {"O": 0.31, "Si": 0.01, "Hf": 0.03, "Tl": 0.65, "Lu": 0.0}, "threshold_shift_V": -0.436, "largest_force_left_eV_per_angstrom": 0.086, "dopants": {"Lu": {"effective_coordination_number": 4.94, "oxygen_bond_angstrom": 2.174, "share_of_its_oxygens_on_Si": 0.3, "share_of_its_oxygens_on_Hf": 0.6}, "Tl": {"effective_coordination_number": 3.78, "oxygen_bond_angstrom": 2.694, "share_of_its_oxygens_on_Si": 0.47, "share_of_its_oxygens_on_Hf": 0.58}}, "Si_O_Si_bridges": 46, "oxygens_on_one_Si": 5, "O_O_bonds": 0}, "structure_from_the_learned_potentials": {"cell_angstrom": [10.5, 10.5, 29.0], "elements": "O O Si O O O O O O Si Si O Si Si Si O O O Si O O O Si O O O Si Si O O Si O O O Si O Si O O Si O O O O O Si O Si O Si Si O O Si Si Si O O O O O Si O O O O Si Si O O O O Hf Hf O Hf O O Hf O Hf O O Hf Hf O Hf O Hf O O O O O O Hf O O O O O Hf O Hf O O Hf Hf O O Hf O O O O O O O O O Hf O O O O Hf O O Hf Hf Hf O O Hf O Hf Hf O O O O O Hf O O Tl Lu Tl Tl O O Lu O Tl Tl O Tl O", "tags": "10000100011111010100010000011110100100011101110110011100100100010010101011121212111122212122221111112211112121212221212212112212111122222222112211111111111111", "positions_angstrom": [[5.225, 4.527, 10.173], [2.27, 1.735, 8.403], [4.449, 5.534, 6.205], [8.019, 7.15, 5.213], [8.524, 3.012, 6.437], [9.977, 5.264, 10.406], [5.318, 6.712, 5.465], [0.569, 9.319, 8.653], [6.514, 10.289, 7.703], [2.928, 0.764, 9.56], [2.173, 7.712, 11.701], [5.803, 8.451, 9.663], [1.196, 1.882, 11.653], [1.216, 9.97, 13.561], [6.81, 8.898, 8.521], [8.28, 2.462, 13.313], [5.598, 1.404, 5.84], [8.323, 9.069, 9.162], [6.651, 0.181, 6.105], [6.735, 7.722, 7.411], [9.37, 0.597, 7.856], [0.054, 9.013, 14.154], [8.494, 4.187, 7.55], [1.124, 5.967, 8.328], [9.398, 8.479, 6.904], [2.342, 7.92, 7.182], [1.857, 1.486, 6.815], [9.531, 3.704, 10.193], [4.286, 1.016, 10.406], [2.059, 6.528, 12.8], [7.316, 2.899, 12.124], [7.057, 4.287, 8.25], [3.958, 4.863, 12.526], [2.818, 5.676, 6.111], [5.484, 4.293, 8.595], [2.213, 2.94, 12.282], [4.62, 2.615, 6.338], [8.17, 0.663, 5.668], [8.886, 5.684, 7.134], [5.163, 8.133, 11.095], [1.995, 9.16, 12.409], [5.761, 6.716, 11.709], [1.88, 10.378, 6.583], [3.595, 7.808, 10.946], [10.469, 2.62, 10.935], [0.928, 5.89, 9.955], [4.791, 5.529, 7.801], [2.302, 4.735, 12.463], [4.27, 1.005, 13.201], [1.972, 9.331, 7.817], [1.638, 6.504, 6.862], [8.061, 3.416, 10.767], [0.717, 0.964, 12.998], [5.319, 5.114, 11.689], [9.27, 1.555, 6.533], [6.573, 7.714, 5.791], [1.043, 7.4, 10.567], [0.367, 1.914, 6.256], [4.869, 4.063, 5.606], [6.418, 1.562, 11.726], [4.868, 2.918, 7.939], [9.285, 6.987, 6.251], [3.149, 9.836, 8.809], [6.391, 4.206, 12.52], [9.59, 3.572, 8.578], [6.321, 9.27, 5.318], [5.025, 0.678, 11.842], [9.541, 9.507, 8.16], [1.762, 0.754, 10.681], [3.066, 2.214, 6.018], [1.956, 4.959, 10.809], [0.346, 6.641, 5.86], [4.932, 4.482, 19.604], [8.453, 4.503, 19.598], [10.107, 0.696, 20.073], [3.167, 0.907, 22.25], [6.657, 0.64, 20.141], [8.417, 9.999, 21.771], [4.886, 9.799, 19.607], [6.666, 7.594, 23.784], [10.025, 1.879, 18.082], [10.468, 2.418, 16.195], [1.6, 4.462, 13.974], [6.692, 1.927, 18.574], [10.167, 6.155, 22.261], [3.163, 4.781, 23.735], [8.42, 3.49, 23.358], [6.655, 8.634, 20.011], [4.918, 8.742, 23.355], [10.102, 5.897, 20.101], [1.418, 7.271, 21.969], [4.916, 2.025, 21.964], [4.917, 7.273, 21.966], [3.165, 10.031, 23.718], [0.836, 8.954, 17.795], [8.446, 9.759, 19.659], [1.374, 0.99, 18.175], [2.893, 7.63, 16.309], [8.371, 0.63, 18.111], [10.167, 8.628, 19.891], [10.165, 7.593, 23.784], [3.167, 6.154, 22.261], [3.216, 0.627, 20.087], [1.453, 4.77, 19.704], [3.162, 2.535, 15.993], [10.404, 3.482, 19.3], [6.666, 6.157, 22.258], [1.132, 8.473, 15.956], [10.171, 2.34, 23.778], [8.266, 3.145, 18.002], [8.417, 8.745, 23.356], [6.72, 3.371, 20.021], [8.422, 4.749, 21.778], [1.421, 2.025, 21.959], [1.412, 9.996, 21.771], [5.181, 3.168, 18.046], [6.669, 10.037, 23.727], [10.328, 7.066, 16.248], [4.922, 9.998, 21.772], [10.172, 4.783, 23.735], [1.342, 9.998, 19.594], [3.167, 2.337, 23.784], [6.665, 5.879, 20.122], [3.272, 5.952, 20.123], [4.913, 4.747, 21.779], [4.916, 3.49, 23.359], [8.352, 5.89, 18.156], [6.668, 4.784, 23.729], [3.351, 7.155, 18.294], [6.69, 7.221, 18.593], [10.035, 7.216, 18.34], [5.069, 8.377, 18.046], [8.416, 7.274, 21.967], [10.169, 0.906, 22.251], [6.667, 2.343, 23.78], [1.417, 8.74, 23.356], [6.667, 0.908, 22.252], [3.17, 7.591, 23.787], [10.166, 10.035, 23.726], [8.418, 2.025, 21.964], [1.467, 6.172, 18.266], [3.007, 3.541, 19.378], [1.42, 3.489, 23.357], [1.417, 4.745, 21.776], [5.416, 9.526, 11.93], [8.323, 0.01, 13.055], [3.352, 1.908, 18.05], [3.77, 5.196, 15.367], [4.555, 9.433, 15.224], [2.046, 10.277, 14.926], [3.021, 8.694, 19.518], [1.538, 2.421, 14.776], [5.096, 0.583, 18.052], [5.359, 2.236, 14.947], [9.965, 6.378, 13.686], [4.984, 5.888, 18.123], [8.57, 3.959, 15.521], [8.314, 8.381, 18.095]]}, "structure_after_r2SCAN": {"cell_angstrom": [10.5, 10.5, 29.0], "elements": "O O Si O O O O O O Si Si O Si Si Si O O O Si O O O Si O O O Si Si O O Si O O O Si O Si O O Si O O O O O Si O Si O Si Si O O Si Si Si O O O O O Si O O O O Si Si O O O O Hf Hf O Hf O O Hf O Hf O O Hf Hf O Hf O Hf O O O O O O Hf O O O O O Hf O Hf O O Hf Hf O O Hf O O O O O O O O O Hf O O O O Hf O O Hf Hf Hf O O Hf O Hf Hf O O O O O Hf O O Tl Lu Tl Tl O O Lu O Tl Tl O Tl O", "tags": "10000100011111010100010000011110100100011101110110011100100100010010101011121212111122212122221111112211112121212221212212112212111122222222112211111111111111", "positions_angstrom": [[5.187, 4.524, 10.164], [2.27, 1.735, 8.403], [4.449, 5.534, 6.205], [8.019, 7.15, 5.213], [8.524, 3.012, 6.437], [9.924, 5.324, 10.371], [5.318, 6.712, 5.465], [0.569, 9.319, 8.653], [6.514, 10.289, 7.703], [3.001, 0.788, 9.542], [2.136, 7.831, 11.626], [5.792, 8.46, 9.645], [1.234, 1.998, 11.618], [1.076, 10.109, 13.425], [6.81, 8.898, 8.521], [8.309, 2.722, 13.394], [5.598, 1.404, 5.84], [8.324, 9.058, 9.149], [6.651, 0.181, 6.105], [6.735, 7.722, 7.411], [9.37, 0.597, 7.856], [-0.155, 9.223, 13.985], [8.494, 4.187, 7.55], [1.124, 5.967, 8.328], [9.398, 8.479, 6.904], [2.342, 7.92, 7.182], [1.857, 1.486, 6.815], [9.517, 3.747, 10.184], [4.406, 1.015, 10.323], [2.113, 6.67, 12.737], [7.331, 2.944, 12.158], [7.057, 4.287, 8.25], [3.907, 4.902, 12.518], [2.818, 5.676, 6.111], [5.484, 4.293, 8.595], [2.158, 3.076, 12.353], [4.62, 2.615, 6.338], [8.17, 0.663, 5.668], [8.886, 5.684, 7.134], [5.136, 8.175, 11.073], [1.866, 9.268, 12.306], [5.682, 6.741, 11.679], [1.88, 10.378, 6.583], [3.557, 7.947, 10.88], [10.534, 2.711, 10.853], [0.882, 5.941, 9.939], [4.791, 5.529, 7.801], [2.239, 4.899, 12.444], [4.195, 1.009, 13.086], [1.972, 9.331, 7.817], [1.638, 6.504, 6.862], [8.072, 3.416, 10.782], [0.633, 1.116, 12.911], [5.267, 5.135, 11.673], [9.27, 1.555, 6.533], [6.573, 7.714, 5.791], [0.992, 7.455, 10.527], [0.367, 1.914, 6.256], [4.869, 4.063, 5.606], [6.458, 1.592, 11.826], [4.868, 2.918, 7.939], [9.285, 6.987, 6.251], [3.149, 9.836, 8.809], [6.359, 4.249, 12.488], [9.59, 3.572, 8.578], [6.321, 9.27, 5.318], [5.084, 0.693, 11.801], [9.541, 9.507, 8.16], [1.892, 0.873, 10.709], [3.066, 2.214, 6.018], [1.916, 5.032, 10.793], [0.346, 6.641, 5.86], [4.61, 4.895, 19.392], [8.123, 4.927, 19.389], [9.773, 1.122, 19.837], [2.852, 1.336, 22.026], [6.353, 1.063, 19.918], [8.101, 10.428, 21.547], [4.571, 10.217, 19.397], [6.35, 8.023, 23.56], [9.694, 2.27, 17.914], [10.014, 2.646, 15.955], [1.324, 4.718, 13.839], [6.361, 2.353, 18.358], [9.851, 6.584, 22.037], [2.847, 5.21, 23.511], [8.105, 3.919, 23.134], [6.348, 9.051, 19.796], [4.603, 9.171, 23.131], [9.768, 6.316, 19.884], [1.103, 7.7, 21.745], [4.6, 2.455, 21.74], [4.602, 7.702, 21.742], [2.849, 10.46, 23.494], [0.671, 9.264, 17.569], [8.123, 10.175, 19.433], [1.04, 1.376, 17.956], [2.652, 7.734, 16.106], [8.041, 1.03, 17.86], [9.862, 9.066, 19.635], [9.85, 8.022, 23.56], [2.852, 6.583, 22.037], [2.907, 1.057, 19.856], [1.131, 5.169, 19.499], [2.817, 2.81, 15.786], [10.088, 3.911, 19.064], [6.351, 6.586, 22.034], [0.934, 8.642, 15.77], [9.855, 2.77, 23.554], [7.946, 3.556, 17.802], [8.102, 9.174, 23.132], [6.389, 3.787, 19.809], [8.107, 5.178, 21.554], [1.106, 2.454, 21.735], [1.097, 10.426, 21.547], [4.856, 3.59, 17.825], [6.354, 10.466, 23.503], [9.991, 7.36, 16.08], [4.607, 10.427, 21.548], [9.856, 5.212, 23.511], [1.042, 10.389, 19.366], [2.852, 2.766, 23.56], [6.347, 6.298, 19.901], [2.963, 6.361, 19.91], [4.597, 5.176, 21.555], [4.601, 3.919, 23.135], [8.018, 6.294, 17.938], [6.352, 5.213, 23.505], [3.028, 7.558, 18.133], [6.369, 7.645, 18.382], [9.71, 7.6, 18.125], [4.731, 8.785, 17.864], [8.1, 7.703, 21.743], [9.853, 1.335, 22.027], [6.351, 2.772, 23.556], [1.102, 9.17, 23.132], [6.351, 1.337, 22.028], [2.854, 8.02, 23.563], [9.851, 10.464, 23.502], [8.103, 2.454, 21.74], [1.145, 6.562, 18.087], [2.684, 3.96, 19.142], [1.104, 3.919, 23.133], [1.102, 5.175, 21.552], [5.437, 9.544, 11.916], [8.304, 0.694, 14.742], [3.04, 2.285, 17.853], [3.738, 5.456, 15.366], [4.4, 9.564, 14.917], [1.926, 10.33, 14.795], [2.719, 9.113, 19.362], [1.174, 2.729, 14.599], [4.8, 0.989, 17.835], [5.024, 2.466, 14.753], [9.798, 6.616, 13.438], [4.665, 6.293, 17.908], [8.22, 4.459, 15.386], [7.999, 8.796, 17.874]]}, "run_times": ["melt and quench of 2 cells with the learned potential PET-MAD, 64 runs (158 atoms): 1,978 to 5,809 s each on 4 vCPUs (AMD EPYC, Intel Xeon).", "r²SCAN relaxation, 126 runs (158 atoms): 113 to 1,008 s each on 16 vCPUs (AMD EPYC, Intel Xeon).", "HSE06 single point, 3 runs (158 atoms): 393 to 486 s each on 16 vCPUs (AMD EPYC)."]}